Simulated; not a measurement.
{"step": "Ti(HCl)(NH)* → Ti(NH)* + HCl*", "face": "TiN(100)", "about": "Part of a network of reactions for the thermal atomic layer deposition of TiN on itself. The slab was cut from the crystal at rev-vdW-DF2's lattice (a = 4.230 Å), and is 6.4 Å thick, with its lowest 50% of atoms held and N and Ti outermost. In rev-vdW-DF2 it had the lowest surface energy of 6 endings with the film's own formula, of 6 low-index faces that aren't polar, each in its smallest cell. In rev-vdW-DF2's tests of this slab with Cl, CO and an adatom, a finer k-mesh than the energies' moved an energy of adsorption by up to 0.03 eV (1.4%), a wider cell (where the site was the same) by 0.010 eV (0.5%), and more held layers by 0.12 eV (6.2%), where the percentages are of those energies' mean size. Its low work function can bring the program's warning of density in the vacuum, but 7.5 Å more vacuum moved the energies of NH₃, NH₂ and Br by under 0.001 eV (0.1% of their binding). Vibrations are taken on a rigid slab, so by the reduced mass the stretch of a bond to one of its N, other than H's, can be a quarter or more too low.", "method": "Plane-wave PAW DFT in our DFT code. rev-vdW-DF2 made the structures and vibrations, from starts that learned potentials proposed, and r²SCAN+rVV10, optB88-vdW and RPBE are single points on those structures. optB88-vdW is close kin to rev-vdW-DF2, so their agreement shows little, and RPBE has no dispersion, so it binds large fragments too weakly. A star marks what is adsorbed. Each fragment is alone in its cell on a clean face, where a film that grows is crowded and rough. Energies are electronic, with no zero-point energy unless they say so. The slab is Ti48N48, with its lowest 48 atoms held, in a cell of 1.07 nm² by 25 Å, with a dipole correction. Its k-mesh is 2×2 shifted for structures and 3×3 for energies, which are extrapolated from a Gaussian smearing of 0.2 eV. Each energy had a search for lower electronic states. rev-vdW-DF2's also tested for a magnet, and the other methods have spin only where it found one. Wavenumbers are with the slab held still, so by the reduced mass the stretch of a bond to one of its atoms is too low, by up to about half where that atom is much the lighter. Reactants and products are each at their lowest found, and apart, from runs that aren't among those timed here. Atoms count as bonded within 1.22 times the sum of their covalent radii plus 0.1 Å, and hollows of different stacking aren't told apart.", "search": "The learned potential PET-MAD began 18 scans and 40 guesses with the bonds half made, and refined the lowest, which it also tried at 24 other places. Another learned potential climbed from 32 copies of the lowest tops. DFT tried 2 of the lowest paths, and a lower one may exist. Moves between sites and conformers are taken to be faster than the step. One calculator jumped between all these structures, which is the likely cause of any warning on its trajectory's energy.", "known_errors": ["Against 15 barriers of small molecules on Ru, Rh, Ir and NiAl, derived from measurements (three are those of functionals that match molecular beams, one of them RPBE), the mean absolute error was 0.41 eV (46% of the mean size) in rev-vdW-DF2, 0.50 (55%) in r²SCAN+rVV10, 0.35 (39%) in optB88-vdW and 0.16 (18%) in RPBE. On average rev-vdW-DF2 put the 7 from the gas 0.56 eV (77%) too low, the 5 splittings on the surface 0.29 eV (31%) too low and the 3 recombinations 0.28 eV (22%) too high. In rev-vdW-DF2, 29 differences between them of over 0.2 eV (0.87 on average) were 58% off, and 86% had the right sign. So rev-vdW-DF2 missed our pass mark (0.2 eV and 25%, with differences under 50% off and 85% right in sign). RPBE met it. Trends between faces are barely tested. No measured case had a halogen, a precursor or a large ligand, or was on Mo or a silicide.", "In all 26 whole reactions that were checked against tabulated enthalpies (of metal halides, carbonyls and RuO₄), all four methods put the way from the gaseous precursor to the film too far uphill, by a mean 1.6 to 1.9 eV a molecule (47% to 57% of the mean size). Their spread doesn't show this error, and how it's shared among the steps is unknown.", "A random 162 steps were searched again on PET-MAD alone, about three times as hard and from another seed. In rev-vdW-DF2 its top was over 0.1 eV lower (about 14% of a typical barrier) in 24, and that much higher in 11. Only 10 of the lower ones were converged saddles that lead to the products, and those were at most 0.5 eV lower.", "As a test of the program alone, VASP made r²SCAN+rVV10 single points on the same structures for 1099 steps of smaller fragments without spin. Its barriers differed from our DFT code's by a mean 0.004 eV (0.6% of their mean size), and by at most 0.03."], "outcome": "On the lowest proposed path DFT couldn't converge this step's saddle, so the barrier is only an estimate, which may be too high or too low. The top is no stationary point: DFT relaxed it with its reacting coordinates held where PET-MAD's path was highest, and with springs on any other bond within the adsorbate that was about to part. ", "in_rev-vdW-DF2": {"apart": {"Ti(HCl)(NH)*": "Ti to 1 N and 4 Ti; N to 1 Ti", "Ti(NH)*": "Ti to 1 N and 4 Ti; N to 1 Ti"}, "at_the_top": {"bonds_to_the_slab_Å": {"Ti1–N(s)": [1.91], "Ti1–Ti(s)": [2.81, 2.95, 3.03, 3.11], "N4–Ti(s)": [2.07]}, "own_bonds_Å": {"Cl2–H3": 1.3, "Ti1–N4": 1.8, "N4–H5": 1.02}, "bader_charge_e": -0.01, "bader_charges_e": {"Ti1": 1.04, "Cl2": -0.33, "H3": 0.26, "N4": -1.34, "H5": 0.36}, "work_function_eV": {"clean": 3.17, "with_it": 2.85}, "d_band_centre_of_the_bonded_atoms_when_clean_eV": 0.79, "largest_move_of_a_slab_atom_Å": 0.2, "wavenumbers_cm-1": "39i 28 61 81 133 135 189 212 237 287 321 457 743 2710 3435", "structure_Å": "Ti1 0.00 0.00 1.94; Cl2 -1.18 -3.49 2.98; H3 -1.00 -4.22 4.05; N4 -0.30 1.77 2.09; H5 -0.42 2.55 2.74; Ti(s) -0.35 2.05 0.04; Ti(s) 2.23 0.33 -0.08; Ti(s) -2.09 -0.53 -0.08; Ti(s) 0.51 -2.25 -0.14; N(s) 0.07 -0.11 0.04"}}, "notes": ["HCl* has no energy, as it relaxed to Cl* + H*.", "Past the top further bonds part, to give Ti(NH)* + Cl* + H*, so the path doesn't end at the equation's products, and any backward rate follows only from detailed balance."], "doubts": ["Some of these results are doubtful; see the notes after them."], "notes_on_the_results": {"doubts": ["No minimum was found for HCl on this face, so the barrier leaves out the products. With HCl as a gas they lie 0.54 eV above the reactants in rev-vdW-DF2, and 0.22 eV above this top, so freeing it takes at least that much more."]}, "run_times": ["a search for a fragment's poses with the learned potential PET-MAD (101 atoms): 847 s on 16 vCPUs (Intel Xeon).", "a search for a step's saddles with the learned potential PET-MAD (101 atoms): 1,971 s on 16 vCPUs (Intel Xeon).", "rev-vdW-DF2 search for a saddle and its ends in our DFT code, with the learned potential PET-MAD choosing the steps (101 atoms): 4,457 s on 16 vCPUs (AMD EPYC).", "rev-vdW-DF2 relaxation of a slab in our DFT code (96 atoms): 72 s on 16 vCPUs (Intel Xeon).", "rev-vdW-DF2 single point on a slab in our DFT code, with a search for lower electronic states, 3 runs (96 to 101 atoms): 53 to 497 s each on 16 vCPUs (AMD EPYC, Intel Xeon).", "r²SCAN+rVV10 single point on a slab in our DFT code, with a search for lower electronic states, 2 runs (96 to 101 atoms): 141 to 153 s each on 16 vCPUs (AMD EPYC).", "optB88-vdW single point on a slab in our DFT code, with a search for lower electronic states, 2 runs (96 to 101 atoms): 53 to 57 s each on 16 vCPUs (AMD EPYC).", "RPBE single point on a slab in our DFT code, with a search for lower electronic states, 2 runs (96 to 101 atoms): 73 to 125 s each on 16 vCPUs (AMD EPYC, Intel Xeon).", "searches for saddles and their ends with a learned potential, and not DFT (101 atoms): 49 s on one shared H100.", "rev-vdW-DF2 force constants of an adsorbate by finite differences in our DFT code (101 atoms): 419 s on 16 vCPUs (AMD EPYC)."]}